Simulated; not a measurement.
{"formula": "CaCuMg6O8", "space_group": "P4/mmm", "property": "Bader charges", "method": {"name": "r²SCAN+U (U = 3 eV on Cu), with Bader's analysis of the density", "program": "our DFT code", "known_error": "In our tests on over 100 crystals, our DFT code's and VASP's mean charges of an element differed by 0.01 e in the median, and by about 0.3 e at most, in perchlorates, where our DFT code's match a calculation with all the electrons."}, "notes": ["Sites are numbered by element in the order of the structure's list, and are given only where an element's atoms differ by 0.05 e or more.", "A Bader charge is not an oxidation state: in a salt it's usually smaller, and in an alloy it also counts how the atoms share the space.", "Our own script averages the atoms' charges, and gives any maximum of the density on a bond between two like atoms of a non-metal or metalloid to those atoms.", "Electrons between the atoms, as in an electride, count as an atom's unless the density has a maximum there.", "The remaining notes are on the crystal's structure and ground state.", "r²SCAN+U can choose the wrong magnetic order, or give one to a crystal that really has none."], "caution": "The crystal's structure or ground state is in some doubt; see the notes after the results.", "values": {"mean_charges_e": {"Ca": 1.48, "Cu": 1.1, "Mg": 1.75, "O": -1.63}, "charges_of_unlike_sites_e": {"O1": -1.74, "O2": -1.46, "O3": -1.7, "O4": -1.63}, "mean_basin_volumes_Å3": {"Ca": 9.5, "Cu": 9.2, "Mg": 4.7, "O": 14.1}}, "structure": {"cell": {"a": 4.339, "c": 8.46}, "sites": [["Ca", "1a", 0, 0, 0], ["Cu", "1c", 0.5, 0.5, 0], ["Mg", "1b", 0, 0, 0.5], ["Mg", "1d", 0.5, 0.5, 0.5], ["Mg", "4i", 0, 0.5, 0.2525], ["O", "2e", 0, 0.5, 0.5], ["O", "2f", 0, 0.5, 0], ["O", "2g", 0, 0, 0.2648], ["O", "2h", 0.5, 0.5, 0.2474]], "relaxed_in": "r²SCAN+U (U = 3 eV on Cu)", "starting_structure": "a calculated one from the Materials Project"}, "ground_state": {"method": "r²SCAN+U", "program": "our DFT code", "energy_above_hull_meV_per_atom": 102, "magnetic_order": "ferromagnetic", "kind_of_order_is_decided_in_this_method": false}, "notes_on_the_results": {"notes": ["The remaining notes are on the crystal's structure and ground state.", "Another structure of this formula, one from the Materials Project in space group P4/mmm too but with its atoms arranged differently, lies 10 meV per atom below the crystal.", "The magnetic order is undecided, since the lowest states are too close to rank with confidence.", "The Cu ions lie on a symmetry axis and, by a rough count from the net moment, may have their d level partly filled, and no run started from a Jahn–Teller distortion that alternates from ion to ion. So r²SCAN+U could have missed a gap that needs such a distortion, or an order of the orbitals or charges.", "The ground state's Fermi level lies about 0.7 eV below a gap of about 2.3 eV, with 1 hole between them for every 16 atoms.", "The crystal comes out as a metal with its U, which suits insulators: a U favours moments, and an order of charges or orbitals that would open a gap can be missed."]}, "run_times": {"this_property": ["Our DFT code, r²SCAN+U single point with Bader charges (16 atoms, 1,600 k-points, spin-polarised): 90 s on 16 vCPUs (AMD EPYC)."]}}